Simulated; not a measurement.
{"layers_of": "AlF", "formula": "AlF", "series": "Only the coverage changes.", "face": "IrAl(110)", "about": "Part of a network of reactions for the thermal atomic layer deposition of IrAl on itself. The slab was cut from the crystal at rev-vdW-DF2's lattice (a = 3.006 Å), and is 6.5 Å thick, with its lowest 50% of atoms held and Al and Ir outermost. In rev-vdW-DF2 it had the lowest surface energy, by only 1 to 3%, of 8 endings of 5 low-index faces that aren't polar, each in its smallest cell, at chemical potentials midway between those of the film's equilibria with its two neighbouring solids. In rev-vdW-DF2's tests of this slab with Cl, CO and an adatom, a finer k-mesh than the energies' moved an energy of adsorption by up to 0.04 eV (2.2%), a wider cell (where the site was the same) by 0.02 eV (1.0%), and more held layers by 0.08 eV (4.1%), where the percentages are of those energies' mean size.", "method": "Plane-wave PAW DFT in our DFT code. rev-vdW-DF2 made the structures and vibrations, from starts that learned potentials proposed, and r²SCAN+rVV10, optB88-vdW and RPBE are single points on those structures. optB88-vdW is close kin to rev-vdW-DF2, so their agreement shows little. RPBE has no dispersion, so it binds large fragments too weakly, to the slab and to each other. A star marks what is adsorbed. Energies are electronic, with no zero-point energy unless they say so. PET-MAD ran with D3 dispersion. The slab is Al32Ir32, with its lowest 32 atoms held, in a cell of 1.02 nm² by 22.5 Å, with a dipole correction. Its k-mesh is 2×2 shifted for structures and 3×3 for energies, which are extrapolated from a Gaussian smearing of 0.2 eV. Each energy had a search for lower electronic states. rev-vdW-DF2's also tested for a magnet, and the other methods have spin only where it found one. Each layer is the lowest that was found with every copy whole and touching the slab, and with no atom of the slab over about 1.8 Å from its site. It has to repeat with the cell, so an order that doesn't fit is missed. Copies may not come within bonding distance, of about 1.25 single bonds, except by metal, Si or B atoms, or as bare P. Nothing here tests a layer against breaking up, or against a compound of the film.", "known_errors": ["Against 9 binding energies of H, O and small molecules on Ru, Rh and Ir, derived from measurements, the mean absolute error was 0.33 eV (29% of the mean size) in rev-vdW-DF2, 0.49 (43%) in r²SCAN+rVV10, 0.33 (29%) in optB88-vdW and 0.29 (25%) in RPBE. In rev-vdW-DF2, all of them were too strong. RPBE's error is mostly that of NH₃ and two alkanes, which it binds too weakly or not at all. In rev-vdW-DF2, 7 differences between them of over 0.2 eV (0.61 on average) were 25% off, and 100% had the right sign. So rev-vdW-DF2 missed our pass mark (0.2 eV and 25%, with differences under 50% off and 85% right in sign). Trends between faces are barely tested. No measured case had a halogen, a precursor or a large ligand, or was on Mo or a compound.", "Against the 7 densest layers seen in vacuum on Ru and Rh, the mean absolute error was 0.10 of a layer (17% of the mean size) in rev-vdW-DF2, 0.14 (23%) in r²SCAN+rVV10, 0.10 (17%) in optB88-vdW and 0.08 (14%) in RPBE. Ours end where one more molecule binds by under 30 kT, partly at assumed temperatures, and Cl's and Br's were 56% and 31% too dense in rev-vdW-DF2, though slow sticking may limit the measured ones. Against 2 measured falls of binding with coverage on Ru, the mean absolute error was 0.18 eV (41% of the mean size) in rev-vdW-DF2, 0.15 (34%) in r²SCAN+rVV10, 0.18 (40%) in optB88-vdW and 0.07 (16%) in RPBE. So rev-vdW-DF2 met our pass mark (20% in the layers, and 0.2 eV and 50% in the falls). No measured case was of a large ligand, or on Mo or a compound.", "For 42 random fragments and faces, a search twice as long from another seed differed by 0.010 eV a copy on average over 216 counts (4% of their mean change with coverage), and 0.24 at worst, where no atom of the slab had moved by over 0.8 Å. Where one had, it was 0.037 eV a copy on average over 69 counts (11% of their mean change with coverage), and 0.23 at worst.", "In 54 random cases with no spin in the narrower cells, VASP's r²SCAN+rVV10 gave the changes in a copy's mean energy with coverage within 0.011 eV of this program's on average (2.4% of their mean size), and 0.05 eV at worst."], "search": "At each count the learned potential PET-MAD began 64 to 112 relaxations, of ordered and random arrangements and of changes to the lowest. Another learned potential also ranked the lowest, with short anneals. DFT relaxed up to 4 of each count, and a lower one may exist.", "reaction": "AlF(g) → AlF*", "how_to_read": "A further copy's energy is the mean for those added since the row before. Structures have z from the clean slab's highest atom. Only the last listed copy vibrates, with everything else still, and it needn't be a typical one.", "clean_face_in_rev-vdW-DF2": {"sides_Å": [[10.41, 0.0], [-3.47, 9.82]], "repeats_of_its_smallest_cell": 8, "work_function_eV": 5.22, "highest_atoms_Å": "Al 6.94 6.14 -2.25; Al 1.74 6.14 -2.25; Al 5.21 3.68 -2.25; Al 8.68 1.23 -2.25; Al 0.00 3.68 -2.25; Al 3.47 1.23 -2.25; Al 3.47 8.59 -2.25; Al -1.74 8.59 -2.25; Ir 4.34 6.14 -2.33; Ir -0.87 6.14 -2.33; Ir 2.60 3.68 -2.33; Ir 6.08 1.23 -2.33; Ir 7.81 3.68 -2.33; Ir 0.87 1.23 -2.33; Ir 0.87 8.59 -2.33; Ir 6.08 8.59 -2.33; Al 5.21 7.36 0.00; Al 0.00 7.36 0.00; Al 3.47 4.91 0.00; Al 6.94 2.45 0.00; Al -1.73 4.91 0.00; Al 1.74 2.45 0.00; Al 5.21 0.00 0.00; Al 0.00 0.00 0.00; Ir 6.08 4.91 -0.25; Ir 0.87 4.91 -0.25; Ir 4.34 2.45 -0.24; Ir 7.81 0.00 -0.24; Ir -0.87 2.45 -0.24; Ir 2.60 0.00 -0.24; Ir 2.60 7.36 -0.25; Ir -2.60 7.36 -0.25"}, "layers": [{"copies": 1, "per_nm²": 1.0, "each_further_copy_eV": {"rev-vdW-DF2": -3.17, "r²SCAN+rVV10": -3.79, "optB88-vdW": -3.09, "RPBE": -2.9, "range": "0.89 eV, 27% of their mean size (0.70 eV without RPBE)", "signs": "agree"}, "in_rev-vdW-DF2": {"copies_by_their_bonds": {"Al to 2 Al and 2 Ir": 1}, "bonds_to_the_slab_Å": {"Al–Al": "2.90", "Al–Ir": "2.44 to 2.45"}, "mean_bader_charge_e": 1.13, "work_function_eV": 5.59, "largest_move_of_a_slab_atom_Å": 0.13, "the_last_copy's_wavenumbers_cm-1": "62 94 182 207 255 837", "structure_Å": "Al 3.47 1.23 1.78; F 3.48 1.23 3.43"}}, {"copies": 4, "per_nm²": 3.9, "each_further_copy_eV": {"rev-vdW-DF2": -3.1, "r²SCAN+rVV10": -3.72, "optB88-vdW": -3.02, "RPBE": -2.8, "range": "0.92 eV, 29% of their mean size (0.70 eV without RPBE)", "signs": "agree"}, "mean_of_all_copies_eV": {"rev-vdW-DF2": -3.12, "r²SCAN+rVV10": -3.74, "optB88-vdW": -3.03, "RPBE": -2.83}, "in_rev-vdW-DF2": {"copies_by_their_bonds": {"Al to 2 Al and 2 Ir": 4}, "bonds_to_the_slab_Å": {"Al–Al": "2.89", "Al–Ir": "2.45"}, "to_the_nearest_other_copy_Å": "5.20 to 5.21", "mean_bader_charge_e": 1.14, "work_function_eV": 6.48, "largest_move_of_a_slab_atom_Å": 0.11, "the_last_copy's_wavenumbers_cm-1": "59 89 185 207 255 848", "structure_Å": "Al 0.00 3.68 1.80; F 0.00 3.68 3.45; Al -1.74 8.59 1.80; F -1.74 8.59 3.45; Al 3.47 8.59 1.80; F 3.46 8.59 3.45; Al 5.21 3.68 1.80; F 5.21 3.68 3.45"}}, {"copies": 6, "per_nm²": 5.9, "each_further_copy_eV": {"rev-vdW-DF2": -3.04, "r²SCAN+rVV10": -3.82, "optB88-vdW": -2.96, "RPBE": -2.49, "range": "1.33 eV, 43% of their mean size (0.86 eV without RPBE)", "signs": "agree"}, "mean_of_all_copies_eV": {"rev-vdW-DF2": -3.09, "r²SCAN+rVV10": -3.76, "optB88-vdW": -3.01, "RPBE": -2.72}, "in_rev-vdW-DF2": {"copies_by_their_bonds": {"Al to 1 Al and 2 Ir": 4, "Al to 2 Al and 2 Ir": 2}, "bonds_to_the_slab_Å": {"Al–Al": "2.74 to 2.92", "Al–Ir": "2.38 to 2.51"}, "to_the_nearest_other_copy_Å": "1.85 to 3.36", "contacts_of_bonding_length_between_copies": {"Al–F": 4, "Al–Al": 2}, "mean_bader_charge_e": 1.12, "work_function_eV": 4.79, "largest_move_of_a_slab_atom_Å": 0.34, "the_last_copy_is_bonded": "Al to 2 Al and 2 Ir", "the_last_copy's_wavenumbers_cm-1": "59 91 188 239 267 811", "structure_Å": "Al 1.22 6.26 1.85; F 0.85 4.89 3.06; Al 2.96 1.35 1.85; F 2.58 -0.02 3.06; Al 0.41 3.51 1.83; F 1.72 2.44 2.67; Al -1.32 8.42 1.83; F -0.02 7.35 2.67; Al 3.55 8.68 1.86; F 3.42 8.65 3.52; Al 5.29 3.77 1.86; F 5.15 3.75 3.52"}}, {"copies": 8, "per_nm²": 7.8, "each_further_copy_eV": {"rev-vdW-DF2": -2.69, "r²SCAN+rVV10": -3.23, "optB88-vdW": -2.69, "RPBE": -2.17, "range": "1.06 eV, 39% of their mean size (0.54 eV without RPBE)", "signs": "agree"}, "mean_of_all_copies_eV": {"rev-vdW-DF2": -2.99, "r²SCAN+rVV10": -3.63, "optB88-vdW": -2.93, "RPBE": -2.58}, "in_rev-vdW-DF2": {"copies_by_their_bonds": {"Al to 2 Al and 2 Ir": 2, "Al to 1 Al and 2 Ir": 2, "Al to 2 Al and 1 Ir": 2, "Al to 1 Al and 1 Ir": 2}, "bonds_to_the_slab_Å": {"Al–Al": "2.77 to 3.16", "Al–Ir": "2.41 to 2.77"}, "to_the_nearest_other_copy_Å": "1.81 to 1.85", "contacts_of_bonding_length_between_copies": {"Al–F": 8, "Al–Al": 8}, "mean_bader_charge_e": 0.86, "work_function_eV": 4.21, "largest_move_of_a_slab_atom_Å": 0.29, "the_last_copy_is_bonded": "Al to 1 Al and 1 Ir", "the_last_copy's_wavenumbers_cm-1": "164 198 282 384 401 439", "structure_Å": "Al 1.46 6.35 1.84; F 1.35 5.05 3.12; Al 3.19 1.45 1.84; F 3.09 0.15 3.12; Al 0.64 3.63 2.01; F 1.92 2.49 2.70; Al -1.09 8.54 2.01; F 0.19 7.40 2.70; Al 4.81 9.01 2.10; F 4.97 10.57 3.17; Al 6.56 4.11 2.10; F 6.70 5.67 3.17; Al 8.48 2.32 2.22; F 9.82 3.18 3.25; Al 6.74 7.24 2.23; F 8.08 8.09 3.26"}}, {"copies": 10, "per_nm²": 9.8, "each_further_copy_eV": {"rev-vdW-DF2": -2.37, "r²SCAN+rVV10": -3.16, "optB88-vdW": -2.26, "RPBE": -1.94, "range": "1.22 eV, 50% of their mean size (0.90 eV without RPBE)", "signs": "agree"}, "mean_of_all_copies_eV": {"rev-vdW-DF2": -2.87, "r²SCAN+rVV10": -3.54, "optB88-vdW": -2.8, "RPBE": -2.45}, "in_rev-vdW-DF2": {"copies_by_their_bonds": {"Al to 1 Al and 2 Ir": 8, "Al to 2 Al and 1 Ir": 2}, "bonds_to_the_slab_Å": {"Al–Al": "2.60 to 2.98", "Al–Ir": "2.42 to 2.93"}, "to_the_nearest_other_copy_Å": "1.77 to 1.90", "contacts_of_bonding_length_between_copies": {"Al–F": 10, "Al–Al": 14}, "work_function_eV": 4.47, "largest_move_of_a_slab_atom_Å": 0.36, "the_last_copy_is_bonded": "Al to 2 Al and 1 Ir", "the_last_copy's_wavenumbers_cm-1": "178 210 242 351 406 457", "structure_Å": "Al 2.15 5.82 1.84; F 0.99 5.18 3.12; Al 3.89 0.91 1.84; F 2.72 0.27 3.12; Al -0.12 4.14 1.98; F -0.10 2.73 3.11; Al -1.85 9.04 1.98; F -1.84 7.63 3.11; Al 7.72 6.29 2.08; F 8.83 4.99 2.72; Al 9.46 1.38 2.08; F 10.57 0.08 2.72; Al 3.79 8.04 1.92; F 3.15 9.03 3.29; Al 5.53 3.13 1.92; F 4.89 4.12 3.29; Al 6.58 0.85 2.33; F 8.18 1.23 3.30; Al 4.84 5.75 2.33; F 6.45 6.14 3.30"}}, {"copies": 11, "per_nm²": 10.8, "each_further_copy_eV": {"rev-vdW-DF2": -1.5, "r²SCAN+rVV10": -1.92, "optB88-vdW": -1.63, "RPBE": -0.74, "range": "1.18 eV, 82% of their mean size (0.42 eV without RPBE)", "signs": "agree"}, "mean_of_all_copies_eV": {"rev-vdW-DF2": -2.74, "r²SCAN+rVV10": -3.39, "optB88-vdW": -2.69, "RPBE": -2.3}, "in_rev-vdW-DF2": {"copies_by_their_bonds": {"Al to 1 Al and 2 Ir": 5, "Al to 2 Al and 2 Ir": 3, "Al to 1 Al and 1 Ir": 2, "no bond to the slab": 1}, "bonds_to_the_slab_Å": {"Al–Al": "2.63 to 3.12", "Al–Ir": "2.46 to 2.80"}, "to_the_nearest_other_copy_Å": "1.80 to 2.05", "contacts_of_bonding_length_between_copies": {"Al–Al": 14, "Al–F": 11}, "work_function_eV": 4.26, "largest_move_of_a_slab_atom_Å": 0.51, "the_last_copy_is_bonded": "Al to 2 Al and 2 Ir", "the_last_copy's_wavenumbers_cm-1": "181 243 283 328 344 535", "structure_Å": "Al 1.12 7.98 2.53; F 2.70 8.18 3.46; Al 1.33 2.09 3.10; F -0.18 0.98 3.13; Al 3.46 1.14 1.94; F 4.72 0.18 2.79; Al 3.86 8.54 2.11; F 5.16 7.44 2.76; Al 6.73 6.87 2.10; F 6.93 5.67 3.44; Al 7.13 4.12 2.47; F 7.74 2.49 2.96; Al -1.36 8.42 1.92; F -2.71 8.11 3.12; Al 8.73 1.22 2.03; F 7.95 0.04 3.19; Al 2.23 5.39 1.99; F 1.26 6.21 3.28; Al 4.33 3.87 2.01; F 5.55 3.58 3.33; Al -0.07 3.85 1.87; F -1.47 4.61 2.74"}}, {"copies": 12, "per_nm²": 11.7, "each_further_copy_eV": {"rev-vdW-DF2": -0.93, "r²SCAN+rVV10": -1.5, "optB88-vdW": -0.74, "RPBE": -0.69, "range": "0.81 eV, 84% of their mean size (0.76 eV without RPBE)", "signs": "agree"}, "mean_of_all_copies_eV": {"rev-vdW-DF2": -2.59, "r²SCAN+rVV10": -3.23, "optB88-vdW": -2.53, "RPBE": -2.16}, "in_rev-vdW-DF2": {"copies_by_their_bonds": {"Al to 1 Al and 2 Ir": 8, "Al to 1 Al and 1 Ir": 2, "Al to 2 Al and 2 Ir": 2}, "bonds_to_the_slab_Å": {"Al–Al": "2.59 to 3.09", "Al–Ir": "2.46 to 2.75"}, "to_the_nearest_other_copy_Å": "1.79 to 1.90", "contacts_of_bonding_length_between_copies": {"Al–F": 12, "Al–Al": 24}, "work_function_eV": 4.59, "largest_move_of_a_slab_atom_Å": 0.58, "the_last_copy_is_bonded": "Al to 2 Al and 2 Ir", "the_last_copy's_wavenumbers_cm-1": "150 234 254 327 368 571", "structure_Å": "Al 1.91 6.02 2.18; F 0.82 4.89 3.32; Al 3.64 1.11 2.18; F 2.56 -0.02 3.32; Al -0.27 4.03 2.10; F -0.29 2.58 3.15; Al -2.01 8.94 2.10; F -2.02 7.49 3.15; Al 7.54 6.17 2.12; F 8.69 4.89 2.78; Al 9.28 1.26 2.12; F 10.42 -0.02 2.78; Al 3.95 8.04 2.08; F 3.23 8.98 3.48; Al 5.69 3.13 2.08; F 4.96 4.06 3.48; Al 6.46 0.78 2.53; F 8.08 1.21 3.44; Al 4.73 5.69 2.53; F 6.34 6.12 3.44; Al 1.06 8.63 1.79; F 0.89 7.36 3.06; Al 2.79 3.72 1.79; F 2.63 2.45 3.06"}}, {"copies": 13, "per_nm²": 12.7, "mean_of_all_copies_eV": {"rev-vdW-DF2": -2.41, "r²SCAN+rVV10": -3.04, "optB88-vdW": -2.34, "RPBE": -1.96}, "in_rev-vdW-DF2": {"copies_by_their_bonds": {"Al to 1 Al and 2 Ir": 5, "Al to 2 Al and 2 Ir": 3, "Al to 1 Ir": 2, "Al to 1 Al and 1 Ir": 2, "Al to 2 Al and 1 Ir": 1}, "bonds_to_the_slab_Å": {"Al–Al": "2.58 to 3.16", "Al–Ir": "2.38 to 2.72"}, "to_the_nearest_other_copy_Å": "1.76 to 1.89", "contacts_of_bonding_length_between_copies": {"Al–Al": 28, "Al–F": 13}, "work_function_eV": 4.55, "largest_move_of_a_slab_atom_Å": 0.9, "the_last_copy_is_bonded": "Al to 1 Al and 2 Ir", "the_last_copy's_wavenumbers_cm-1": "199 214 249 292 382 488", "structure_Å": "Al 6.34 8.45 1.85; F 7.30 9.28 3.17; Al 3.97 7.68 2.14; F 3.36 8.52 3.64; Al -1.44 9.01 2.57; F -1.37 7.37 3.31; Al 3.19 3.44 2.15; F 3.68 2.36 3.53; Al 2.02 5.71 2.06; F 1.03 4.70 3.31; Al 8.65 1.74 2.11; F 9.79 2.54 3.26; Al 6.64 0.38 2.81; F 8.09 0.88 3.75; Al 1.28 8.38 1.76; F 1.21 7.11 3.04; Al 0.12 3.70 2.06; F 1.61 2.53 2.31; Al 4.17 0.97 2.42; F 3.00 0.02 3.79; Al 5.27 5.57 2.44; F 6.84 6.08 3.43; Al 8.14 6.18 2.23; F 9.05 4.78 2.71; Al 6.18 2.98 2.04; F 5.53 4.03 3.43"}}, {"copies": 14, "per_nm²": 13.7, "mean_of_all_copies_eV": {"rev-vdW-DF2": -2.2, "r²SCAN+rVV10": -2.81, "optB88-vdW": -2.14, "RPBE": -1.73}, "in_rev-vdW-DF2": {"copies_by_their_bonds": {"Al to 1 Al and 2 Ir": 5, "Al to 2 Al and 2 Ir": 4, "Al to 1 Ir": 3, "Al to 1 Al and 1 Ir": 2}, "bonds_to_the_slab_Å": {"Al–Al": "2.52 to 3.15", "Al–Ir": "2.41 to 2.85"}, "to_the_nearest_other_copy_Å": "1.76 to 1.96", "contacts_of_bonding_length_between_copies": {"Al–Al": 31, "Al–F": 14}, "work_function_eV": 4.52, "largest_move_of_a_slab_atom_Å": 1.0, "the_last_copy_is_bonded": "Al to 2 Al and 2 Ir", "the_last_copy's_wavenumbers_cm-1": "223 255 303 339 373 636", "structure_Å": "Al 2.46 5.81 2.44; F 1.48 5.01 3.88; Al 4.34 0.95 2.30; F 3.65 -0.11 3.84; Al 0.16 4.37 2.83; F 0.32 2.83 3.75; Al -1.24 9.30 2.83; F -1.94 7.88 3.50; Al 8.09 6.37 2.24; F 9.72 6.01 2.90; Al 10.15 1.35 2.82; F 11.69 0.73 3.60; Al 3.99 7.87 2.01; F 3.65 9.01 3.42; Al 5.76 3.02 2.09; F 5.29 4.04 3.54; Al 7.07 0.79 2.44; F 8.50 1.35 3.63; Al 5.25 5.67 2.54; F 6.81 6.09 3.51; Al 1.29 8.26 1.76; F 1.52 7.33 3.25; Al 2.99 3.39 1.81; F 3.23 2.28 3.19; Al 8.16 3.29 1.89; F 8.74 4.02 3.41; Al 6.31 8.42 1.58; F 6.40 9.30 3.11"}}], "denser_layers": "With 15 copies PET-MAD's relaxations left no such layer: a copy broke up (27 starts); a copy rose out of contact with the slab (5 starts). DFT didn't try that count. So the last row is where the search ended, and a real layer may saturate before or after it.", "lower_structures": ["In rev-vdW-DF2, with 13 in the cell, a start in which a copy broke up ended 0.23 eV a cell lower, so that layer is at best metastable."], "whether_the_methods_agree_on_further_copies": {"margin_eV": 0.05, "on_each_member's_sign": {"agree": 7, "disagree": 0}, "on_each_pair's_order": {"agree": 19, "disagree": 1, "too_close_to_tell": 1}}, "doubts": ["Some of these results are doubtful; see the notes after them."], "notes_on_the_results": {"doubts": ["With 13, 14 in the cell, atoms of the slab move by up to 1.0 Å, which the listed structures don't show. So those energies include a lifting of atoms or a rebuilding of the face, which wasn't searched for itself. They can lie several eV a cell above the lowest, so no further copy's energy is listed between such a row and the next."]}, "run_times": ["a search for a fragment's layers with the learned potential PET-MAD (96 atoms): 2,354 s on 16 vCPUs (AMD EPYC).", "anneals by molecular dynamics, and relaxations with a learned potential, and not DFT, 9 runs (66 to 92 atoms): 93 to 150 s each on one shared H100.", "relaxations with a learned potential, and not DFT, 9 runs (66 to 92 atoms): 1 to 2 s each on one shared H100.", "rev-vdW-DF2 relaxation of a slab in our DFT code, 36 runs (64 to 92 atoms): 18 to 153 s each on 16 vCPUs (AMD EPYC, Intel Xeon).", "rev-vdW-DF2 single point on a slab in our DFT code, with a search for lower electronic states, 11 runs (64 to 92 atoms): 18 to 271 s each on 16 vCPUs (AMD EPYC).", "r²SCAN+rVV10 single point on a slab in our DFT code, with a search for lower electronic states, 10 runs (64 to 92 atoms): 67 to 167 s each on 16 vCPUs (AMD EPYC, Intel Xeon).", "optB88-vdW single point on a slab in our DFT code, with a search for lower electronic states, 10 runs (64 to 92 atoms): 24 to 123 s each on 16 vCPUs (AMD EPYC, Intel Xeon).", "RPBE single point on a slab in our DFT code, with a search for lower electronic states, 10 runs (64 to 92 atoms): 18 to 54 s each on 16 vCPUs (AMD EPYC).", "rev-vdW-DF2 force constants of an adsorbate by finite differences in our DFT code, 9 runs (66 to 92 atoms): 117 to 203 s each on 16 vCPUs (AMD EPYC, Intel Xeon)."]}